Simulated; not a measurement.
{"formula": "Ca4YSe5", "space_group": "I4/m", "property": "plasma frequency and Fermi velocity", "method": {"name": "r²SCAN+rVV10", "program": "The DFT code and BoltzTraP2 26.3.1", "known_error": "In our tests on 28 metals, its plasma frequencies missed the measured ones by 13% in the median and were mostly too high, most of all in the magnets Fe and FeSn, at 1.7 and 2.6 times the measured."}, "notes": ["BoltzTraP2 interpolated the bands from 352 irreducible k-points. The sums over the Fermi surface are at 300 K, without spin–orbit coupling. The plasma frequency is Drude's, unscreened. All electrons are taken to have one mean free path λ, which isn't calculated. Correlations that make electrons heavier are left out."], "caution": "The crystal's structure or ground state is in some doubt; see the notes after the results.", "structure": {"cell": {"a": 9.261, "c": 5.849}, "sites": [["Ca", "8h", 0.1994, 0.4012, 0], ["Y", "2a", 0, 0, 0], ["Se", "2b", 0, 0, 0.5], ["Se", "8h", 0.099, 0.704, 0]], "relaxed_in": "r²SCAN+rVV10", "starting_structure": "a calculated one from the Alexandria database"}, "values": {"plasma_frequency_eV": 2.9, "rms_fermi_velocity_1e5_m_per_s": 5.76, "resistivity_times_mean_free_path_1e-16_ohm_m2": 34.9, "lowest_plasma_frequency_eV": 2.72, "highest_plasma_frequency_eV": 3.23, "resistivity_times_mean_free_path_along_best_axis_1e-16_ohm_m2": 28.6, "resistivity_times_mean_free_path_along_worst_axis_1e-16_ohm_m2": 39.3}, "ground_state": {"method": "r²SCAN+rVV10", "program": "dft", "energy_above_hull_meV_per_atom": 16, "magnetic_order": "none"}, "notes_on_the_results": {"notes": ["The plasma frequency is 2.72 eV in the ab plane and 3.23 along c, with a root mean square of 2.90. On their own k-mesh, these sums have 0.24 states per eV and atom at the Fermi level.", "The resistivity times λ is 39.3 × 10⁻¹⁶ Ω m² in the ab plane and 28.6 along c, with a harmonic mean of 34.9.", "The remaining notes are on the crystal's structure and ground state.", "Another structure of this formula, one from Alexandria in space group I4/mmm, lies 7 meV per atom below the crystal."]}, "run_times": {"this_property": ["r²SCAN+rVV10 single point with band energies, 5 runs (10 atoms, 180 k-points): from 9 s (bands at 50 k-points) to 43 s (bands at 320 k-points) on 16 vCPUs (Intel Xeon), summing to 1.9 min.", "BoltzTraP2, band interpolation and Boltzmann transport, 3 runs (10 atoms, 3 bands): from 4 s (50 irreducible k-points) to 5 s (352 irreducible k-points) on 4 vCPUs (AMD EPYC), summing to 14 s.", "Together these used 32 vCPU-minutes."]}}